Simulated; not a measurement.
{"fragment": "RhF5", "formula": "RhF5", "face": "Rh(111)", "about": "Part of a network of reactions for the thermal atomic layer deposition of Rh on itself. The slab was cut from the crystal at rev-vdW-DF2's lattice (a = 3.811 Å), and is 6.6 Å thick, with its lowest 50% of atoms held. In rev-vdW-DF2's tests of this slab with Cl, CO and an adatom, a finer k-mesh than the energies' moved an energy of adsorption by up to 0.01 eV (0.6%), a wider cell (where the site was the same) by 0.04 eV (2.1%), and more held layers by 0.06 eV (3.0%), where the percentages are of those energies' mean size. The clean slab has no moment in rev-vdW-DF2, but r²SCAN+rVV10 has a magnetic state that is 3 meV an atom lower, which isn't used.", "method": "Plane-wave PAW DFT. rev-vdW-DF2 made the structures and vibrations, from starts that learned potentials proposed, and r²SCAN+rVV10, optB88-vdW and RPBE are single points on those structures. optB88-vdW is close kin to rev-vdW-DF2, so their agreement shows little, and RPBE has no dispersion, so it binds large fragments too weakly. A star marks what is adsorbed. Each fragment is alone in its cell on a clean face, where a film that grows is crowded and rough. Energies are electronic, with no zero-point energy unless they say so. The slab is Rh64, with its lowest 32 atoms held, in a cell of 1.01 nm² by 25 Å, with a dipole correction. Its k-mesh is 2×2 shifted for structures and 3×3 shifted for energies, which are extrapolated from a Gaussian smearing of 0.2 eV. Each energy had a search for lower electronic states. rev-vdW-DF2's also tested for a magnet, and the other methods have spin only where it found one. Free molecules and solids were relaxed in rev-vdW-DF2 too, in cells and meshes of their own, and each method has one cutoff for them and the slab. Atoms count as bonded within 1.22 times the sum of their covalent radii plus 0.1 Å, and hollows of different stacking aren't told apart. Wavenumbers are with the slab held still, so by the reduced mass the stretch of a bond to one of its atoms is too low, by up to about half where that atom is much the lighter.", "search": "The learned potential PET-MAD relaxed 64 starts, which were made by docking it at random sites. It then tried 32 changes to the lowest. Another learned potential relaxed 96 more starts. DFT relaxed 3 of the proposed structures.", "known_errors": ["Against 9 binding energies of H, O and small molecules on Ru, Rh and Ir, derived from measurements, the mean absolute error was 0.33 eV (29% of the mean size) in rev-vdW-DF2, 0.49 (43%) in r²SCAN+rVV10, 0.33 (29%) in optB88-vdW and 0.29 (25%) in RPBE. In rev-vdW-DF2, all of them were too strong. RPBE's error is mostly that of NH₃ and two alkanes, which it binds too weakly or not at all. In rev-vdW-DF2, 7 differences between them of over 0.2 eV (0.61 on average) were 25% off, and 100% had the right sign. So rev-vdW-DF2 missed our pass mark (0.2 eV and 25%, with differences under 50% off and 85% right in sign). Trends between faces are barely tested. No measured case had a halogen, a precursor or a large ligand, or was on Mo or a compound.", "In all 26 whole reactions that were checked against tabulated enthalpies (of metal halides, carbonyls and RuO₄), all four methods put the way from the gaseous precursor to the film too far uphill, by a mean 1.6 to 1.9 eV a molecule (47% to 57% of the mean size). Their spread doesn't show this error, and how it's shared among the steps is unknown.", "A random 75 early fragments were searched again, about three times as hard and from another seed. In rev-vdW-DF2 that found a state over 0.1 eV lower (3% of a mean formation energy) in 6 of them, by at most 0.8 eV. The larger ones among them had had about 50 to 65 starts on PET-MAD, where later ones have 112."], "first_starts_that_became_something_else_on_PET-MAD": {"RhF4* + F*": 5}, "adsorption_energy_eV": {"reaction": "RhF5(g) → RhF5*", "unpaired_electrons_in_the_gas": 2, "rev-vdW-DF2": -4.71, "r²SCAN+rVV10": -5.53, "optB88-vdW": -4.84, "RPBE": -3.22, "range": "2.31 eV, 50% of their mean size (0.82 eV without RPBE)", "signs": "agree"}, "formation_energy_eV": {"reaction": "Rh(solid) + 5 HF(g) → RhF5* + 2.5 H2(g)", "rev-vdW-DF2": 1.89, "r²SCAN+rVV10": 1.04, "optB88-vdW": 1.42, "RPBE": 3.17, "range": "2.13 eV, 113% of their mean size (0.85 eV without RPBE)", "signs": "agree"}, "desorption": {"about": "Whole, by detailed balance with an ideal gas, assuming that every collision sticks with no barrier, on 15 sites a nm². It may react sooner. The adsorbate's atoms vibrate harmonically on a rigid slab, with imaginary modes and those under 50 cm⁻¹ raised to that, which understates the entropy of what is loosely bound.", "°C": [200, 300, 400], "rev-vdW-DF2_zero_point_change_on_adsorbing_eV": 0.01, "free_energy_of_adsorption_at_10_Pa_eV": {"rev-vdW-DF2": [-3.28, -2.99, -2.71], "r²SCAN+rVV10": [-4.1, -3.82, -3.53], "optB88-vdW": [-3.41, -3.13, -2.84], "RPBE": [-1.79, -1.5, -1.22]}, "log10_rate_constant_per_s": {"rev-vdW-DF2": [-31.2, -22.6, -16.6], "r²SCAN+rVV10": [-40.0, -29.9, -22.8], "optB88-vdW": [-32.6, -23.8, -17.6], "RPBE": [-15.3, -9.5, -5.4], "range": [24.7, 20.4, 17.4], "range_without_RPBE": [8.8, 7.3, 6.2]}}, "in_rev-vdW-DF2": {"bonded": "Rh to 2 Rh; F to 1 Rh (×4)", "bonds_to_the_slab_Å": {"Rh1–Rh(s)": [2.62, 2.62], "F3–Rh(s)": [2.15], "F4–Rh(s)": [2.11], "F5–Rh(s)": [2.15], "F6–Rh(s)": [2.11]}, "own_bonds_Å": {"Rh1–F2": 1.91, "Rh1–F3": 1.98, "Rh1–F4": 2.01, "Rh1–F5": 1.98, "Rh1–F6": 2.01}, "bader_charge_e": -1.32, "bader_charges_e": {"Rh1": 1.42, "F2": -0.5, "F3": -0.56, "F4": -0.56, "F5": -0.56, "F6": -0.56}, "work_function_eV": {"clean": 5.43, "with_it": 6.95}, "d_band_centre_of_the_bonded_atoms_when_clean_eV": -1.77, "largest_move_of_a_slab_atom_Å": 0.09, "wavenumbers_cm-1": "56 67 77 120 128 160 172 211 220 253 283 304 341 428 442 457 483 576", "poses_and_their_eV_above_it_on_the_structures_mesh": [["Rh to 2 Rh; F to 1 Rh (×4)", 0.0], ["Rh to 2 Rh; F to 1 Rh (×4)", 0.02], ["Rh to 1 Rh; F to 1 Rh (×4)", 0.21]], "structure_Å": "Rh1 0.00 0.00 2.24; F2 0.01 0.01 4.15; F3 -1.00 1.71 2.12; F4 -1.73 -1.01 2.15; F5 0.99 -1.71 2.12; F6 1.73 1.01 2.15; Rh(s) 0.71 -1.24 0.04; Rh(s) -0.73 1.22 0.04; Rh(s) -2.05 -1.19 0.07; Rh(s) 2.04 1.17 0.06"}, "run_times": ["a search for a fragment's poses with the learned potential PET-MAD (70 atoms): 189 s on 16 vCPUs (AMD EPYC).", "relaxations with a learned potential, and not DFT (70 atoms): 9 s on one shared H100.", "rev-vdW-DF2 relaxation of a slab, 4 runs (64 to 70 atoms): 27 to 120 s each on 16 vCPUs (AMD EPYC).", "rev-vdW-DF2 single point on a slab, with a search for lower electronic states, 3 runs (64 to 70 atoms): 18 to 247 s each on 16 vCPUs (AMD EPYC).", "r²SCAN+rVV10 single point on a slab, with a search for lower electronic states, 2 runs (64 to 70 atoms): 101 to 124 s each on 16 vCPUs (AMD EPYC).", "optB88-vdW single point on a slab, with a search for lower electronic states, 2 runs (64 to 70 atoms): 40 s each on 16 vCPUs (AMD EPYC).", "RPBE single point on a slab, with a search for lower electronic states, 2 runs (64 to 70 atoms): 29 to 42 s each on 16 vCPUs (AMD EPYC).", "rev-vdW-DF2 force constants of an adsorbate by finite differences in the DFT code (70 atoms): 356 s on 16 vCPUs (AMD EPYC)."]}